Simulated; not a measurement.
{"formula": "NiS", "space_group": "R3m", "property": "surface energy and work function", "of": {"face": "(0 2 -2 1)", "terminations": ["Ni, with 2 S at 0.88 Å beneath it as cut", "S, with 2 Ni at 0.51 Å beneath it as cut"]}, "method": {"name": "r²SCAN on a slab", "program": "dft", "known_error": "In our r²SCAN tests on four faces of Fe and Ni, work functions were 0.25 to 1.0 eV too low, and Fe's mean surface energy matched measurement; other magnets' are untested."}, "notes": ["The slab was started in the crystal's magnetic order, and no other was tried at the face.", "The surface stress is rough: in our test on one face of a metal, it went from 0.8 to 1.9 N/m with the mesh and the thickness.", "The moments are sizes, for each element's outermost atoms, however deep those lie. Each is within a sphere whose radius is about 0.4 of its atom's shortest bond, so a change in that bond at the face changes the value by that alone.", "The cut breaks 18.1 Ni–S (2.26 to 2.36 Å) and 6.0 Ni–Ni (2.51 Å) bonds per nm², for the two new faces together.", "The slab's two sides differ, so its energy and stress are their means, and any pair of numbers is in the order of the terminations.", "The slab is bare and stoichiometric. A learned potential (PET-OMat) chose its cut and starting positions, from which r²SCAN relaxed it, with its middle held. A reconstruction may have been missed, and no other thickness was tried.", "The remaining notes are on the crystal's structure and ground state.", "A real form can lie above another if it is made at high pressure or temperature. DFT can also misrank two forms, as r²SCAN puts rutile above anatase, and hcp Co above bcc.", "Without a U, r²SCAN can turn an insulating sulfide or selenide with moments into a metal, as r²SCAN did GaV₄S₈ in our tests, though most such metals had no gap in HSE06 either."], "caution": "Some of these results are doubtful; see the notes after them.", "values": {"mean_surface_energy_J_per_m2": 0.65, "work_function_eV": [5.36, 5.27], "mean_tensile_surface_stress_averaged_over_directions_N_per_m": 1.4, "outer_atoms_move_out_from_slab_middle_A": [{"Ni": -0.86}, {"S": -0.22}], "moment_within_spheres_of_topmost_atoms_μB": [{"Ni": 0.2}, {"Ni": 0.02}], "their_moment_within_spheres_in_the_crystal_μB": [{"Ni": 0.57}, {"Ni": 0.57}]}, "structure": {"cell": {"a": 9.562, "c": 3.153}, "sites": [["Ni", "9b", 0.0874, 0.9126, 0], ["S", "9b", 0.2213, 0.7787, 0.1419]], "relaxed_in": "r²SCAN", "starting_structure": "a measured one from the Crystallography Open Database", "slab": {"atoms": 36, "thickness_A": 15.1, "surface_cell": {"a": 5.91, "b": 5.91, "gamma": 108.1}}}, "ground_state": {"method": "r²SCAN", "program": "dft", "energy_above_hull_meV_per_atom": 32, "magnetic_order": "antiferromagnetic"}, "notes_on_the_results": {"notes": ["Relaxing moves Ni atoms by up to 1.2 Å, so the values are of a face that has rearranged, and may no longer end as it was cut.", "The remaining notes are on the crystal's structure and ground state.", "The crystal lies 32 meV per atom above another structure of this formula, a measured one (COD 9009240) in space group P6_3/mmc.", "DFT often gives a metal weak moments that the real one lacks, so this one's may not be real."]}, "run_times": {"this_property": ["The learned potential PET-OMat, first guess at the structure, which DFT may not use (12 atoms): 14 s on 4 vCPUs (AMD EPYC).", "The learned potential PET-OMat, screening and relaxations of candidate slabs, 3 runs (at most 96 atoms): from 84 s (1 face) to 4.5 min (12 faces) on 16 vCPUs (AMD EPYC), summing to 8.0 min.", "r²SCAN relaxation in a fixed cell, 4 runs (spin-polarised, cell with vacuum): from 2.7 min (36 atoms, 42 k-points, 7 steps) to 6.6 min (36 atoms, 49 k-points, 7 steps) on 16 vCPUs (AMD EPYC), summing to 17 min.", "r²SCAN single point, 6 runs (spin-polarised): from 97 s (12 atoms, 1,300 k-points) to 6.7 min (36 atoms, 100 k-points, cell with vacuum) on 16 vCPUs (AMD EPYC), summing to 20 min.", "Together these used 12 vCPU-hours.", "These runs were for 3 cuts of its faces together."]}}